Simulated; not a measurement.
{"formula": "VW2Mo", "space_group": "Immm", "property": "plasma frequency and Fermi velocity", "method": {"name": "r²SCAN", "program": "The DFT code and BoltzTraP2 26.3.1", "known_error": "In our tests on 28 metals, its plasma frequencies missed the measured ones by 13% in the median and were mostly too high, most of all in the magnets Fe and FeSn, at 1.7 and 2.6 times the measured."}, "notes": ["BoltzTraP2 interpolated the bands from 1455 irreducible k-points. The sums over the Fermi surface are at 300 K, without spin–orbit coupling. The plasma frequency is Drude's, unscreened. All electrons are taken to have one mean free path λ, which isn't calculated. Correlations that make electrons heavier are left out."], "values": {"plasma_frequency_eV": 6.64, "rms_fermi_velocity_1e5_m_per_s": 8.0, "resistivity_times_mean_free_path_1e-16_ohm_m2": 9.48, "lowest_plasma_frequency_eV": 6.4, "highest_plasma_frequency_eV": 6.82, "resistivity_times_mean_free_path_along_best_axis_1e-16_ohm_m2": 9.02, "resistivity_times_mean_free_path_along_worst_axis_1e-16_ohm_m2": 10.3}, "structure": {"cell": {"a": 3.119, "b": 4.413, "c": 8.812}, "sites": [["V", "2a", 0, 0, 0], ["W", "4j", 0.5, 0, 0.2499], ["Mo", "2c", 0.5, 0.5, 0]], "relaxed_in": "r²SCAN", "starting_structure": "a calculated one from the Alexandria database"}, "ground_state": {"method": "r²SCAN", "program": "dft", "energy_above_hull_meV_per_atom": 7, "magnetic_order": "none"}, "notes_on_the_results": {"notes": ["The plasma frequency is 6.82 eV along a, 6.71 along b and 6.40 along c, with a root mean square of 6.64. On their own k-mesh, these sums have 0.40 states per eV and atom at the Fermi level.", "The resistivity times λ is 9.02 × 10⁻¹⁶ Ω m² along a, 9.22 along b and 10.3 along c, with a harmonic mean of 9.48."]}, "run_times": {"this_property": ["r²SCAN single point with band energies, 4 runs (4 atoms, 800 k-points): from 11 s (bands at 210 k-points) to 16 s (bands at 320 k-points) on 4 vCPUs (AMD EPYC), summing to 56 s.", "r²SCAN single point with band energies (4 atoms, 800 k-points, bands at 1,455 k-points): 8 s on 16 vCPUs (AMD EPYC).", "BoltzTraP2, band interpolation and Boltzmann transport, 3 runs (4 atoms, 6 bands): from 14 s (210 irreducible k-points) to 25 s (1,455 irreducible k-points) on 4 vCPUs (AMD EPYC), summing to 55 s.", "Together these used 9.5 vCPU-minutes."]}}